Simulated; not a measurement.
{"property": "binding of a point defect to a dislocation", "host": "GaSb", "host_structure": "zinc-blende", "dislocation": "90° Shockley partial", "burgers_vector": "1/6⟨112⟩, 2.50 Å long", "line": "⟨110⟩", "glide_plane": "{111}", "core": "Ga core", "form": "glide set, with the double-period reconstruction", "defect": "Ga in place of Sb", "series": ["Substitutes for Sb, and its vacancy, at the 90° Shockley partial (Ga core; double period) in GaSb, by defect", "Ga in place of Sb at the dislocations of GaSb, by dislocation"], "definition": "The defect's energy in the perfect crystal less that at its best place found at the core, each over the same cell without it, so that a positive value means attraction. The defect is defined by the atoms added and removed, and may take any shape. The main value has the Fermi level at the middle of each method's own gap, and on each side the charge that HSE06 makes stable there, among those found. The cores' own bands keep their filling.", "cell": "A periodic cell of 576 atoms, 17.3 Å long along the line, has two straight dislocations of opposite sign, joined by a ribbon of intrinsic stacking fault. Each lies 21 Å from the nearest other, and the cell was strained to cancel its mean stress, except along the line. The two cores are chemically unlike, and can carry opposite charges, which shifts each one's electrostatic potential. One dislocation takes the defect.", "method": "Plane-wave PAW DFT in our DFT code, at 0 K, with no vibrations or spin–orbit coupling. Every run has a cutoff of 330 eV (the middle of its fade, and below the program's default for many elements), with our DFT code's larger frozen core for Sb, and Gaussian smearing of 0.01 eV. r²SCAN relaxed the structures, at its own lattice. The values in HSE06 and a dielectric-dependent r²SCAN hybrid (6.4% exact exchange, which is 1/ε∞ in r²SCAN) are single points on those. Each supercell's energy follows our DFT code's search for lower electronic states, magnetic ones included. The reference is a perfect supercell of 576 atoms with the same length along the line. Forces are under 0.02 eV/Å, at the k-point (¼, ¼, ¼). Charged cells have Kumagai and Oba's correction, with r²SCAN's static permittivity (a mean of 16.8), and the two cells are aligned by the potential at the atoms farthest from the cores. A charge counts only where our own test finds its carriers bound to the defect, and not spread through the cell or along a core. A carrier that only a hybrid's own relaxation would trap is missed.", "search": "At the core the learned potential PET-MAD made 64 relaxations, from unlike sites and from random leaps. At each charge of the main search another learned potential relaxed 44 starts. DFT relaxed 35 structures: the lowest of those and some sites picked for their strain or bonding, and at other charges its own lowest and some with a bond opened, and some for their likeness to the crystal's best. The perfect crystal was searched likewise, with 5 in DFT.", "known_errors": "This kind of calculation missed its small check against measurements. In Si, r²SCAN binds neutral O 44% and neutral B 90% more strongly than measured, and neutral Au 53% more weakly, though measurements average over sites. A weaker check of sites, mostly against images of nitride alloys, passed with 9 of 10: in eight cases in GaN, AlN and diamond (four from one experiment) r²SCAN puts the solute on the observed side of the core, as its size alone would, and in GaN it picks the dislocation that gathers more Al, but not the one that gathers more Mg. Binding energies in other hosts, and the charge levels, are unchecked. In 15 repeats, a cell with 1.8 times the atoms changed r²SCAN's binding by 0.025 eV (3%) on average, and by up to 0.08 eV (20%) for a charged dopant in GaAs. In 5, a longer line changed it by 0.016 eV (1%) on average. In 29 random cases, two searches from different seeds, one twice as wide and neither with exchanges of atoms, gave main values within 0.05 eV in 25. For a vacancy and an interstitial in SiC they differed by 0.6 and 0.7 eV (19 and 66%). In 6 cases the energy at some charge differed by over 0.1 eV, so the other charges and the levels are less sure. On 67 bindings in 14 semiconductors, r²SCAN in VASP differed by 0.024 eV (2%) on average, and at most by 0.18 eV (43%), for Cu in InP. That leaves out five in which VASP ended in another spin state, and those in which it gave no value. In 58 tests of r²SCAN, PBEsol and RPBE on small cells, these settings gave forces within 0.5% of those at 600 eV with the default cores.", "doubts": ["Some of these results are doubtful; see the notes after them."], "charge": {"at_the_core": 0, "in_the_perfect_crystal": -2}, "binding_energy_eV": {"HSE06": 0.27, "dielectric-dependent r²SCAN hybrid": 0.17}, "by_charge": {"+2": {"r²SCAN at the core": "leaves holes in a band", "r²SCAN in the perfect crystal": "not calculated"}, "+1": {"r²SCAN at the core": "leaves holes in a band", "r²SCAN in the perfect crystal": "not calculated"}, "0": {"r²SCAN at the core": "4 Ga at 2.50–2.66 Å, 0.0 μB", "r²SCAN in the perfect crystal": "leaves holes in a band"}, "−1": {"r²SCAN at the core": "4 Ga at 2.49–2.55 Å, 1.0 μB", "r²SCAN in the perfect crystal": "4 Ga at 2.43–2.45 Å, 0.9 μB"}, "−2": {"r²SCAN at the core": "4 Ga at 2.43–2.52 Å, 0.0 μB", "r²SCAN in the perfect crystal": "4 Ga at 2.43 Å, 0.0 μB"}}, "charge_levels": {"about": "Transitions between the charges that count, in eV above the perfect crystal's valence edge, so with no shallow, hydrogen-like ones. HSE06 has only the charges that r²SCAN makes stable, or nearly so, in or near its gap, at the core or in the crystal. The core's are given only within the window in which the clean core stays neutral, as judged by the clean array's bands and by opening a bond to trap two carriers.", "r²SCAN": {"crystal's_gap": 0.42, "in_the_perfect_crystal": {"−1/−2": 0.11}, "window": [0.07, 0.37], "at_the_core": "none found", "binding_eV_with_the_Fermi_level_at_the_window's_ends": [0.42, -0.08]}, "HSE06": {"crystal's_gap": 0.78, "in_the_perfect_crystal": {"−1/−2": 0.17}, "window": [0.1, 0.68], "at_the_core": {"0/−2": 0.55}, "binding_eV_with_the_Fermi_level_at_the_window's_ends": [0.78, -0.06]}}, "structures_in_r²SCAN": {"about": "Of the main states. Atoms are given in Å from the guest, with z along the line, and at the core y normal to {111}. The crystal's nearest neighbours are 2.66 Å apart. A Löwdin charge depends on its basis, and suits only a comparison of the two places.", "clean_core": {"period_ang": 8.67, "in_8.67_ang_of_line": {"rings_of_3_4_5_or_7_atoms": {"5": 4, "7": 8}, "atoms_without_their_four_usual_neighbours": {"Ga bonded to 1 Ga and 3 Sb": 4}}, "shortest_and_longest_bonds_ang": {"Ga–Sb": [2.61, 2.79], "Ga–Ga": [2.49, 2.5]}, "least_and_greatest_bond_angle_deg": [91, 135]}, "at_the_core": {"ang_from_the_core's_middle": 1.0, "side": "away from the extra half-plane (stretched)", "clean_site's_Voronoi_volume_percent_over_the_crystal's": 2.7, "clean_site's_neighbours": {"Ga": 4}, "nearest_atoms": "4 Ga at 2.50–2.66 Å", "ang_off_its_site": 0.24, "host_atoms_that_moved_over_0.3_bonds": 0, "Lowdin_charge_e": -0.09, "moment_added_to_the_cell_muB": 0.0, "atoms": ["Ga 0.00 0.00 0.00", "Ga 0.63 -2.36 0.51", "Ga -0.19 0.98 -2.32", "Ga 1.06 1.03 2.08", "Ga -2.33 1.03 0.78", "Ga 3.46 1.05 0.82", "Sb 0.55 3.52 -1.66", "Sb -1.92 -3.41 0.64", "Sb -3.74 0.06 -1.32", "Sb 2.00 -3.43 -1.57", "Ga -2.43 1.10 -3.38", "Ga -3.27 -2.57 -1.51", "Sb 1.41 0.07 -4.20", "Sb 0.56 3.61 2.69", "Sb -3.48 0.13 3.02", "Ga -0.56 4.56 0.51", "Ga 0.87 -2.53 -3.82", "Sb -2.99 3.62 0.63", "Sb 1.99 -3.43 2.64", "Sb 1.38 0.04 4.58"]}, "in_the_perfect_crystal": {"nearest_atoms": "4 Ga at 2.43 Å", "ang_off_its_site": 0.0, "host_atoms_that_moved_over_0.3_bonds": 0, "Lowdin_charge_e": -0.26, "moment_added_to_the_cell_muB": 0.0, "charge_correction_eV": 0.15, "atoms": ["Ga 0.00 0.00 0.00", "Ga -1.14 0.81 1.98", "Ga -1.14 0.81 -1.98", "Ga 2.29 0.81 0.00", "Ga 0.00 -2.43 0.00", "Sb 2.50 3.49 0.00", "Sb -0.02 0.02 4.30", "Sb -0.02 0.02 -4.30", "Sb -2.46 -3.53 0.00", "Sb -3.71 0.02 -2.17", "Sb 1.23 -3.53 -2.13", "Sb 3.73 0.02 2.13", "Sb 3.73 0.02 -2.13", "Sb -1.25 3.49 2.17", "Sb -3.71 0.02 2.17", "Sb -1.25 3.49 -2.17", "Sb 1.23 -3.53 2.13"]}}, "notes_on_the_results": {"doubts": ["Our DFT code warned of gap_may_close in HSE06 and the dielectric-dependent r²SCAN hybrid."]}, "run_times": ["r²SCAN relaxation of the host alone in the dipole's cell, with a search for lower electronic states, in our DFT code (576 atoms): 64 s on one H100.", "a search of a defect's sites and shapes, with the learned potential PET-MAD, 2 runs (576 atoms): 220 to 254 s each on 16 vCPUs (AMD EPYC).", "r²SCAN relaxation of the defect in the dipole's cell, with a search for lower electronic states, in our DFT code, 35 runs (576 atoms): 58 to 346 s each on one H100.", "relaxations with a learned potential, and not DFT, 9 runs (576 atoms): 2 to 7 s each on one shared H100.", "HSE06 single point of the defect in the dipole's cell, with a search for lower electronic states, in our DFT code, 4 runs (576 atoms): 143 to 162 s each on one H100.", "HSE06 single point of the host alone in the dipole's cell, with a search for lower electronic states, in our DFT code (576 atoms): 132 s on one H100.", "r²SCAN relaxation of carriers that the clean core traps, in the dipole's cell, with a search for lower electronic states, in our DFT code, 2 runs (576 atoms): 65 to 146 s each on one H100.", "HSE06 single point of carriers that the clean core traps, in the dipole's cell, with a search for lower electronic states, in our DFT code (576 atoms): 147 s on one H100.", "dielectric-dependent r²SCAN hybrid single point of the defect in the dipole's cell, with a search for lower electronic states, in our DFT code (576 atoms): 172 s on one H100.", "dielectric-dependent r²SCAN hybrid single point of the host alone in the dipole's cell, with a search for lower electronic states, in our DFT code (576 atoms): 180 s on one H100.", "r²SCAN relaxation of the host alone in the perfect supercell, with a search for lower electronic states, in our DFT code (576 atoms): 57 s on one H100.", "r²SCAN relaxation of the defect in the perfect supercell, with a search for lower electronic states, in our DFT code, 5 runs (576 atoms): 62 to 100 s each on one H100.", "HSE06 single point of the defect in the perfect supercell, with a search for lower electronic states, in our DFT code, 2 runs (576 atoms): 131 to 175 s each on one H100.", "HSE06 single point of the host alone in the perfect supercell, with a search for lower electronic states, in our DFT code (576 atoms): 136 s on one H100.", "dielectric-dependent r²SCAN hybrid single point of the defect in the perfect supercell, with a search for lower electronic states, in our DFT code (576 atoms): 174 s on one H100.", "dielectric-dependent r²SCAN hybrid single point of the host alone in the perfect supercell, with a search for lower electronic states, in our DFT code (576 atoms): 161 s on one H100."]}